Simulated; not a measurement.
{"formula": "Ca6Zn2N", "space_group": "Fm-3m", "property": "magnetic moments under pressure", "method": {"name": "r²SCAN, from cells of slightly less and more volume with the shape and atoms relaxed, at 0 K", "program": "dft", "known_error": "In our tests of r²SCAN on three strongly magnetic metals, the net moment's fall with pressure was within 12% of the measured one in two of them, but three times too small in YFe₂, and in 29 crystals whose d ln m/d ln V was 1 or more, another meta-GGA found no magnetic order in half, and typically differed by a factor of two in the rest."}, "caution": "The crystal's structure or ground state is in some doubt; see the notes after the results.", "values": {"log_moment_slope_with_log_volume": 0.04, "hydrostatic_bulk_modulus_GPa": 32.2}, "structure": {"cell": {"a": 9.937}, "sites": [["Ca", "24e", 0.2389, 0, 0], ["Zn", "8c", 0.25, 0.25, 0.25], ["N", "4a", 0, 0, 0]], "relaxed_in": "r²SCAN", "starting_structure": "a calculated one from the Alexandria database"}, "ground_state": {"method": "r²SCAN", "program": "dft", "energy_above_hull_meV_per_atom": 33, "magnetic_order": "ferromagnetic", "kind_of_order_is_decided_in_this_method": false}, "notes_on_the_results": {"notes": ["With 2% less and more volume (steps of 0.02 in ln V), and the shape and atoms relaxed, in the same magnetic order, the pressure changes by +0.67 and −0.62 GPa, which is a bulk modulus of 32.2 GPa.", "The integral of the spin density's size, which is 0.11 μB per atom, changes by −0.10% when squeezed and by +0.08% when stretched, so d ln m/d ln V is 0.04. The net moment doesn't change.", "The remaining notes are on the crystal's structure and ground state.", "The magnetic order is undecided, since no order with opposed spins was tried. DFT often gives a metal weak moments that the real one lacks, so this one's may not be real."]}, "run_times": {"this_property": ["r²SCAN relaxation in a fixed cell, 3 runs (9 atoms, 7×7×7 k-mesh, spin-polarised): from 8 s (2 steps) to 15 s (3 steps) on 16 vCPUs (AMD EPYC), summing to 38 s."]}}